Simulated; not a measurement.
{"formula": "Bi(BF4)3", "space_group": "P6_3/m", "property": "point defect", "of": {"defect": "Be on B's site"}, "method": {"name": "r²SCAN supercell at one k-point, searched from several starting structures in PBEsol, corrected for its size, and set against HSE06's band edges", "program": "VASP 6.6.1, with our DFT code for the band edges and the permittivity, and pydefect 0.10.1 for the correction", "known_error": "Twenty-four acceptors' levels were 0.26 eV from measured ones on average, and mostly too deep; formation energies were 0.5 eV off for Schottky and Frenkel pairs, nearly all in halides, and a like calculation of neutral oxygen vacancies was 0.8 eV off."}, "notes": ["Charges from +3 to −1 were calculated, in a supercell of 96 atoms whose images lie 10.6 Å apart. There, at one mean-value k-point, away from Γ, VASP relaxed 16 defect structures with PBEsol, and then, with r²SCAN, the best at each charge that the defect held. A relaxation stops, often at its first step in the second functional, once it is predicted to gain under 4 meV more in the first or 8 meV in the second, and that gain is counted. One that runs out of steps may have up to 50 meV left. The size correction (after Kumagai and Oba) uses a static permittivity of 7.1 to 12.9 by axis.", "The band edges are HSE06's, by our DFT code, 8.0 eV apart. Aligned by the mean electrostatic potential, HSE06's valence-band top lies 0.99 eV below r²SCAN's, and its conduction-band bottom 0.28 eV above r²SCAN's, whose gap is 6.68 eV with the supercell's settings. These values leave out spin–orbit coupling, which narrows the ground state's gap by 1.62 eV. Unless it is said below, a deep level stays put while those edges move, so its depth changes by that edge's shift.", "Only the nearest neighbours are listed, so longer bonds may be left out.", "The remaining notes are on the crystal's structure and ground state.", "Without spin–orbit coupling, the gap in r²SCAN of a compound of Pb, Bi or Po can be far wider than the real one, as it is in PbTe and Bi₂Te₃.", "With spin–orbit coupling a gap in r²SCAN is usually too narrow, so it needn't be nearer the real one than the gap without."], "caution": "Some of these results are doubtful; see the notes after them.", "values": {"stable_charges": null, "transition_levels": null, "formation_energy_with_fermi_level_at_valence_band_top_eV": null, "formation_energy_with_fermi_level_in_mid_gap_eV": null}, "structure": {"cell": {"a": 8.947, "c": 5.754}, "sites": [["Bi", "2c", "1/3", "2/3", 0.25], ["B", "6h", 0.3836, 0.0923, 0.25], ["F", "6h", 0.0245, 0.4738, 0.25], ["F", "6h", 0.2123, 0.0115, 0.25], ["F", "12i", 0.2018, 0.7456, 0.5515]], "relaxed_in": "r²SCAN", "starting_structure": "a guess, made by putting other elements into another crystal's structure, and relaxing or resizing it with learned potentials"}, "ground_state": {"method": "r²SCAN", "program": "our DFT code", "energy_above_hull_meV_per_atom": 0, "magnetic_order": "none"}, "notes_on_the_results": {"notes": ["The defect's levels aren't settled, since at a charge of +3, +2, +1 and 0 a run didn't finish or didn't settle.", "The study goes on without counting those runs of the defect, so none of the numbers below is settled. That leaves no calculated state at a charge of +3 and +2, though one there may be stable. It may lie far lower, so any formation energy below may be far too high, and any charge beyond those that were calculated is a guess. As the Fermi level rises through the gap, the defect's charge goes from 0 to −1. (0/−1) lies 1.92 eV above the valence-band top and 6.04 eV below the conduction-band bottom. A missing state could only deepen the acceptor level.", "At a charge of −1, it has 4 F at 1.43 to 1.62 Å, where B had 4 F at 1.33 to 1.43 Å. At a charge of 0, with one unpaired electron and 69% of the atoms' spin on one F, it has 4 F at 1.50 to 1.64 Å, where B had 4 F at 1.33 to 1.43 Å.", "Formation energy, not settled: −0.23 eV with the Fermi level in mid-gap (1.83 eV at the valence-band top and −4.21 eV at the conduction-band bottom), under the conditions of growth that favour the defect most, with chemical potentials, counted from the elements at 0 K, of −8.33 eV for Be and −8.90 eV for B, in equilibrium with F₂ gas at 1000 K and 1 bar, solid BiF₃ from the Materials Project and solid BeF₂ from the Materials Project. Where the energy is below zero, the defect would form until it had moved the Fermi level.", "At a charge of 0 the defect can capture an electron from the conduction-band bottom, which frees 6.04 eV. Its luminescence isn't settled, since its levels aren't, so these numbers are only for information. The atoms then move, by 5.1 amu^½ Å in mass-weighted distance, and give 2.32 eV to phonons, so the emission peaks at 3.72 eV. Of that relaxation, 0.67 eV is the correction for the cell's size, mostly for the ions' polarisation beyond it. The motion and its forces are only those within the cell. By the forces that set off that motion, the phonons' mean energy is 73 meV, and so the Huang–Rhys factor is 32. That makes the band 0.97 eV wide at half its height in the cold, and 1.03 eV at 300 K. The two states' parabolas cross 1.5 eV up, which is the classical barrier to capture without light. Any error in HSE06's gap passes into these energies.", "At a charge of +3, +2, +1 and 0 at least one starting structure didn't settle, or rearranged the whole cell, and is left out."]}, "run_times": {"this_property": ["Our DFT code, HSE06 single point with band energies (32 atoms, 36 k-points, bands at 1 k-point): 1.9 min on 16 vCPUs (AMD EPYC).", "Our DFT code, r²SCAN single point with band energies (32 atoms, 80 k-points, bands at 4 k-points): 8 s on 16 vCPUs (AMD EPYC).", "Our DFT code, r²SCAN DFPT Γ-point phonons, permittivity and Born charges with their ground state (32 atoms, 36 k-points, further k-points of its own for the field's response): 67 s on 16 vCPUs (AMD EPYC).", "pydefect, finite-size charge corrections, 14 runs: 2 to 3 s each on 4 vCPUs, summing to 32 s.", "Its runs, timed or not, include those on the perfect crystal, and any on an element, but not those behind its hull of competing phases."]}}